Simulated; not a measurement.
{"formula": "LaYO3", "space_group": "Pnma", "property": "core-level shift in X-ray photoemission", "of": {"line": "Y 3d", "reference": "yttrium, in space group 194"}, "method": {"name": "r²SCAN without spin–orbit coupling, with a core electron taken out of one atom in a supercell of 40 atoms, and the valence electrons relaxed (ΔSCF). Our own script subtracts the reference crystal's result", "program": "VASP 6.6.1, with our DFT code and pydefect 0.10.1 for a charged supercell's images", "known_error": "In our tests on 16 lines of oxides with a gap, 11 shifts were 0.4 to 1.5 eV above the measured ones, by 1.1 on average, and the others, which were Ti's and those of the narrow-gap Bi₂O₂Se, were up to 0.8 below them."}, "notes": ["The hole leaves the supercell charged. The screening part includes a correction of +0.57 eV for its periodic images, with the electrons' permittivity of 4.1 to 4.4 that our DFT code gives in r²SCAN.", "Counted from the valence band's top, as the known error's measurements of such crystals are too, a shift tells as much of that top as of the atom's charge. Counted from the Fermi level, as most spectra are, the line would lie higher by up to that top's real distance from the conduction band. The top is r²SCAN's, whose error differs between kinds of state, so a small shift between two crystals with unlike tops may be the functional's.", "A positive shift is a higher binding energy than the reference's. The initial-state part is from the level's depth in the ground state, and the screening part is positive where the hole is screened less well than in the reference. Satellites, vibrations and surfaces are left out.", "The level's depth is from the crystal's own cell, and the screening part from two runs of the supercell with the same settings, with the hole and without. There the hole's atom is a species of its own, and the others may have softer PAW files.", "The reference was calculated at its measured structure.", "The remaining notes are on the crystal's structure and ground state.", "The gap in r²SCAN is typically 20 to 30% too narrow, by our tests."], "values": {"binding_energy_from_the_valence_band_top_eV": 154.23, "binding_energy_shift_eV": -1.57, "initial_state_part_eV": -3.95, "screening_part_eV": 2.38, "counted_from": "the valence band's top", "reference_counted_from": "the Fermi level"}, "structure": {"cell": {"a": 6.089, "b": 8.526, "c": 5.885}, "sites": [["La", "4c", 0.0489, 0.25, 0.4844], ["Y", "4a", 0, 0, 0], ["O", "4c", 0.4405, 0.25, 0.6296], ["O", "8d", 0.1938, 0.569, 0.692]], "relaxed_in": "r²SCAN", "starting_structure": "a calculated one from the Materials Project"}, "ground_state": {"method": "r²SCAN", "program": "our DFT code", "energy_above_hull_meV_per_atom": 16, "magnetic_order": "none"}, "run_times": {"this_property": ["Our DFT code, r²SCAN DFPT permittivity and Born charges with their ground state (20 atoms, 36 k-points, 144-point k-mesh for the field's response in a reduced basis): 5.5 min on 4 vCPUs (Intel Xeon 6975P-C).", "pydefect, image-charge correction: 2 s on 4 vCPUs (AMD EPYC).", "Its runs, timed or not, include those on its reference."]}}